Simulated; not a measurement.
{"formula": "ZnInON", "space_group": "Pca2_1", "property": "electronic permittivity and Born charges", "method": {"name": "HSE06 perturbation theory, with the ions held, on the structure from r²SCAN", "program": "dft", "known_error": "In our tests of HSE06 on 19 crystals without moments, the electronic permittivity was typically 2% from the measured one, and at worst 35% too low."}, "notes": ["The indices and the reflectance, at normal incidence, hold well below the gap and above the vibrations, and the polarisability is by Clausius and Mossotti's relation. A single permittivity is a mean over directions, and the single index and the reflectance follow from the mean electronic permittivity. The principal indices are listed lowest first, and the birefringence is their spread.", "Tensors have x along a and y in the plane of a and b, and a Born tensor is that of the atom at its site's listed position, with a row for each direction of the field.", "The structure's stability wasn't tested in HSE06.", "The remaining notes are on the crystal's structure and ground state.", "The gap of an oxide of Zn, Cd, In or tetravalent Sn in r²SCAN is often half the real one."], "caution": "Some of these results are doubtful; see the notes after them.", "structure": {"cell": {"a": 5.875, "b": 6.817, "c": 5.464}, "sites": [["Zn", "4a", 0.0842, 0.1222, 0], ["In", "4a", 0.0801, 0.6324, 0.0019], ["O", "4a", 0.0925, 0.1096, 0.6263], ["N", "4a", 0.0721, 0.6387, 0.6116]], "relaxed_in": "r²SCAN", "starting_structure": "a calculated one from the Open Quantum Materials Database"}, "values": {"electronic_permittivity": 5.35, "refractive_index": 2.31, "principal_refractive_indices": [2.251, 2.32, 2.37], "birefringence": 0.119, "reflectance_below_the_gap": 0.157, "electronic_polarisability_Å3_per_formula_unit": 7.73, "electronic_permittivity_tensor": [[5.38, 0, 0], [0, 5.07, 0], [0, 0, 5.62]], "born_charges_e": [{"site": "Zn", "mean": 2.18, "tensor": [[2.09, -0.16, 0.05], [0.1, 2.37, -0.07], [-0.05, 0.1, 2.08]]}, {"site": "In", "mean": 2.83, "tensor": [[2.88, 0.19, -0.03], [-0.08, 2.49, 0.06], [0.07, -0.11, 3.13]]}, {"site": "O", "mean": -2.48, "tensor": [[-2.38, 0.13, -0.01], [0.02, -2.7, -0.01], [-0.04, 0.04, -2.35]]}, {"site": "N", "mean": -2.53, "tensor": [[-2.58, -0.18, 0], [0, -2.15, 0.02], [0.07, -0.05, -2.85]]}]}, "ground_state": {"method": "r²SCAN", "program": "dft", "energy_above_hull_meV_per_atom": 33, "magnetic_order": "none"}, "notes_on_the_results": {"notes": ["Those differ slightly, which adds to the error of any difference between the runs, and can by itself fail a check.", "The field's first k-mesh was too coarse, so HSE06's response is from a finer one.", "Where the gap without exact exchange is narrow or closed, as it is here, HSE06's electronic permittivity can be far off."]}, "run_times": {"this_property": ["HSE06 single point (16 atoms, 36 k-points): 21 s on 16 vCPUs (AMD EPYC).", "HSE06 DFPT permittivity and Born charges with their ground state (16 atoms, 36 k-points): 21 min on 16 vCPUs (AMD EPYC).", "HSE06 DFPT permittivity and Born charges with their ground state (16 atoms, 180 k-points, further k-points of its own for the field's response): 8.6 min on 32 vCPUs (AMD EPYC).", "Together these used 10 vCPU-hours."]}}